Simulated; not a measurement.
{"material": "amorphous SiO₂/largely crystalline HfO₂ with an oxide layer of 75% Al and 25% Ho", "family": "dipole layers between amorphous silica and largely crystalline hafnia", "design": {"dopant": "Al", "codopant": "Ho", "share": 25}, "added_cations_1e14_per_cm2": {"Al": 5.44, "Ho": 1.81}, "method": "Learned potentials made this structure. NEP89 quenched the two films, and PET-MAD relaxed them, and then, with every mass set to 25 u, melted the middle of the stack at 5000 K, held it at 3200 K for 4.5 ps, cooled it to 1400 K in 9 ps and then to 100 K, and relaxed it. r²SCAN in our DFT code at 500 eV (PAW, Γ point, dipole correction) then relaxed it for up to 12 steps, towards 0.12 eV/Å. Atoms tagged 0 stayed where the potentials put them, and those tagged 2 moved as one body. The undoped stacks' and crystalline oxides' values were calculated beforehand in our DFT code, with the same PAW files. A threshold shift is the vacuum step of a blank, which is the same stack with a layer of HfO₂, less this stack's. The learned potential is poor for open 4f shells, so it melted Y in place of Ho, and only the DFT relaxation tells the two apart. There Ho is trivalent, with its 4f electrons held in the core, so their levels are left out of the gap.", "check_against_measurements": "This method missed its check: for six elements, differences between mean shifts were 0.32 V off, where 0.25 was allowed and predicting no change gives 0.44. That supports a large change's direction, and not its size. The other quantities are unchecked. Measured with Al alone, in other stacks: +40 mV for each 10¹⁴/cm² (Suarez-Segovia et al., IEEE Electron Device Letters), and +0.12 V for 0.56 nm of its oxide (Zheng et al., IEEE Transactions on Electron Devices, 2022). No measured shift was compared for Ho.", "limits": "There is no silicon channel, gate metal or fixed charge, and the layer was put at the interface by hand. The potentials have no explicit long-range electrostatics. PET-MAD's energies favour large dipoles more than r²SCAN's do, so it probably exaggerates differences between layers. The slab's free faces can set its gap. The melt's height is fixed by an assumed volume for each oxide, which the added thickness mostly repeats.", "note": "This is one small glass. Its step scatters from glass to glass by 0.6 to 1.2 V, depending on the layer, so only the mean of many is a prediction. A state's shares are as our DFT code divides it among the atoms, and another division would give other shares.", "caution": "Some of these results are doubtful; see the notes after them.", "zero_of_the_shifts": "The blank only adds HfO₂ to HfO₂, which should shift nothing, yet its vacuum step lies 0.26 ± 0.05 V from that of the stack with no layer, for an unknown cause. So the zero of these shifts is unsure by about that much, and those from the blank were mostly more negative than the measured ones.", "threshold_shift_of_all_cells_V": {"mean": 0.084, "standard_error": 0.072, "cells": 127, "mean_from_the_stack_with_no_layer": 0.348}, "r2SCAN": {"vacuum_step_hafnia_less_silica_eV": -1.913, "slab_gap_eV": 3.798, "highest_filled_state_shares": {"O": 0.95, "Si": 0.01, "Hf": 0.03, "Al": 0.01, "Ho": 0.0}, "lowest_empty_state_shares": {"O": 0.4, "Si": 0.0, "Hf": 0.6, "Al": 0.0, "Ho": 0.0}, "threshold_shift_V": 0.273, "largest_force_left_eV_per_angstrom": 0.088, "dopants": {"Al": {"effective_coordination_number": 3.98, "oxygen_bond_angstrom": 1.774, "share_of_its_oxygens_on_Si": 0.29, "share_of_its_oxygens_on_Hf": 0.57}, "Ho": {"effective_coordination_number": 4.96, "oxygen_bond_angstrom": 2.229, "share_of_its_oxygens_on_Si": 0.33, "share_of_its_oxygens_on_Hf": 0.67}}, "Si_O_Si_bridges": 44, "oxygens_on_one_Si": 8, "O_O_bonds": 0}, "HSE06_on_that_structure": {"vacuum_step_hafnia_less_silica_eV": -2.066, "slab_gap_eV": 4.823}, "structure_from_the_learned_potentials": {"cell_angstrom": [10.5, 10.5, 29.0], "elements": "O O Si O Si O Si O O O O Si O Si O O Si O O O O O O Si O O O O Si O O O Si Si Si O O Si O O Si O Si O O Si Si O O Si O Si Si O Si Si O O O O O O O O O O O Si O O Si Si O O Hf Hf O O O Hf Hf O O O O Hf Hf O Hf O Hf Hf O O O O O O O Hf Hf O O O O O O O O O Hf Hf O O O Hf Hf O O Hf O Hf O O O O Hf O Hf Hf O Hf Hf O O O O O Hf O Hf O O O O O O Al O Ho O O O O Al Al O Ho O Al Al O Al O", "tags": "00001100111011010101000000110000100001011011001110101111010001100100101011122122111212212221211121221111211112211212122221222111222112221212122111111111111111111111", "positions_angstrom": [[2.664, 7.051, 7.679], [5.564, 3.476, 8.15], [6.219, 0.589, 7.18], [2.446, 10.055, 9.09], [4.612, 2.494, 11.868], [7.425, 10.281, 10.45], [6.163, 3.412, 6.649], [1.375, 8.033, 5.646], [6.921, 10.278, 13.005], [6.39, 6.863, 10.106], [9.314, 4.166, 11.96], [8.824, 4.387, 7.468], [5.155, 6.983, 12.454], [10.053, 2.814, 11.366], [7.292, 1.156, 8.292], [1.001, 5.414, 13.904], [5.41, 6.345, 6.156], [3.885, 7.123, 10.038], [6.736, 7.254, 5.847], [0.803, 8.836, 10.673], [0.376, 8.959, 7.897], [8.032, 5.595, 8.147], [9.531, 3.603, 8.708], [0.558, 3.048, 8.73], [3.46, 4.846, 8.728], [6.916, 9.828, 6.445], [5.431, 3.129, 13.165], [8.802, 1.995, 10.68], [0.179, 8.973, 6.299], [4.008, 6.889, 5.462], [3.392, 2.081, 8.75], [5.607, 4.732, 5.832], [0.28, 6.86, 13.968], [7.649, 8.38, 6.638], [3.836, 6.4, 8.606], [9.908, 4.815, 6.327], [5.872, 1.86, 6.183], [0.686, 9.307, 12.251], [5.21, 6.528, 7.755], [1.081, 8.126, 13.316], [1.846, 1.461, 12.98], [7.77, 8.082, 8.248], [5.168, 7.52, 10.971], [8.766, 6.376, 10.476], [9.162, 8.438, 6.0], [3.307, 0.58, 8.128], [7.734, 6.766, 9.243], [9.828, 0.052, 9.44], [2.28, 6.105, 16.147], [0.934, 4.253, 6.221], [10.12, 1.497, 17.873], [4.21, 3.451, 9.014], [8.365, 0.764, 9.616], [5.342, 1.153, 11.403], [0.759, 9.679, 9.29], [6.243, 10.309, 11.559], [0.987, 2.714, 5.6], [4.603, 3.491, 10.6], [1.383, 4.032, 7.751], [1.86, 5.415, 5.588], [4.829, 0.07, 7.876], [0.812, 3.019, 10.308], [0.412, 2.184, 12.593], [2.594, 0.757, 6.673], [7.766, 3.491, 6.668], [1.859, 1.492, 14.599], [0.278, 0.039, 5.792], [2.464, 6.873, 6.059], [5.26, 9.126, 11.079], [0.528, 1.597, 7.981], [8.736, 5.736, 11.974], [1.073, 1.298, 6.452], [1.418, 10.194, 16.362], [9.727, 6.834, 19.903], [3.567, 5.112, 19.433], [2.352, 8.675, 23.117], [0.882, 8.678, 21.724], [7.373, 7.668, 14.631], [8.852, 8.686, 21.517], [2.354, 1.673, 23.117], [0.741, 6.836, 17.395], [1.899, 8.235, 18.455], [4.384, 6.977, 19.804], [1.206, 10.427, 23.538], [9.851, 3.444, 19.777], [2.353, 5.171, 23.115], [10.27, 3.425, 22.002], [1.84, 5.438, 18.542], [7.607, 5.177, 23.101], [3.651, 6.924, 23.487], [5.016, 6.926, 22.012], [3.462, 1.737, 19.406], [3.65, 10.424, 23.492], [0.699, 3.534, 16.185], [10.005, 8.697, 17.756], [5.273, 5.998, 15.033], [8.853, 1.676, 21.519], [6.934, 9.938, 16.535], [0.885, 5.174, 21.718], [5.014, 10.426, 22.014], [0.803, 3.59, 18.228], [4.893, 10.463, 19.871], [4.723, 1.809, 17.742], [2.342, 10.478, 19.672], [3.599, 8.68, 21.531], [4.541, 5.008, 17.638], [7.608, 7.767, 18.006], [7.256, 1.974, 18.22], [4.489, 1.272, 15.016], [6.128, 8.677, 21.718], [5.017, 3.425, 22.011], [8.791, 1.491, 19.402], [4.888, 3.452, 19.793], [6.13, 1.674, 21.725], [8.691, 1.785, 14.119], [10.272, 6.926, 22.0], [3.609, 8.836, 19.338], [8.903, 6.929, 23.47], [6.46, 10.424, 23.536], [7.605, 8.677, 23.103], [8.856, 5.178, 21.516], [8.726, 8.551, 19.347], [1.206, 3.426, 23.538], [8.902, 10.428, 23.48], [3.602, 1.672, 21.531], [2.293, 3.355, 19.682], [8.242, 8.482, 16.114], [3.401, 4.0, 15.242], [7.608, 1.675, 23.107], [10.268, 10.428, 22.004], [3.65, 3.421, 23.487], [0.913, 10.194, 18.274], [6.076, 0.208, 18.033], [6.13, 5.177, 21.717], [6.461, 3.429, 23.532], [1.209, 6.923, 23.533], [2.161, 1.739, 17.76], [8.901, 3.427, 23.472], [6.118, 3.646, 17.901], [3.602, 5.172, 21.531], [3.21, 0.694, 16.317], [0.884, 1.677, 21.722], [6.462, 6.928, 23.531], [10.047, 10.357, 19.881], [7.449, 4.68, 18.835], [4.159, 9.74, 17.508], [10.286, 7.159, 15.535], [6.218, 6.683, 13.783], [7.578, 10.297, 19.402], [10.392, 1.34, 15.576], [9.223, 9.972, 15.162], [7.362, 5.475, 12.851], [6.244, 3.435, 15.789], [10.008, 5.254, 17.907], [1.718, 4.59, 15.222], [4.766, 2.954, 14.845], [9.759, 9.972, 12.514], [7.49, 3.489, 13.901], [9.557, 6.721, 12.914], [8.528, 0.031, 13.615], [4.002, 5.554, 16.025], [3.097, 2.289, 12.388], [9.012, 5.182, 19.468], [1.851, 10.456, 12.415]]}, "structure_after_r2SCAN": {"cell_angstrom": [10.5, 10.5, 29.0], "elements": "O O Si O Si O Si O O O O Si O Si O O Si O O O O O O Si O O O O Si O O O Si Si Si O O Si O O Si O Si O O Si Si O O Si O Si Si O Si Si O O O O O O O O O O O Si O O Si Si O O Hf Hf O O O Hf Hf O O O O Hf Hf O Hf O Hf Hf O O O O O O O Hf Hf O O O O O O O O O Hf Hf O O O Hf Hf O O Hf O Hf O O O O Hf O Hf Hf O Hf Hf O O O O O Hf O Hf O O O O O O Al O Ho O O O O Al Al O Ho O Al Al O Al O", "tags": "00001100111011010101000000110000100001011011001110101111010001100100101011122122111212212221211121221111211112211212122221222111222112221212122111111111111111111111", "positions_angstrom": [[2.664, 7.051, 7.679], [5.564, 3.476, 8.15], [6.219, 0.589, 7.18], [2.446, 10.055, 9.09], [4.642, 2.395, 11.744], [7.457, 10.162, 10.364], [6.163, 3.412, 6.649], [1.375, 8.033, 5.646], [6.895, 10.246, 12.894], [6.37, 6.852, 10.093], [9.313, 4.06, 11.944], [8.824, 4.387, 7.468], [5.073, 6.898, 12.408], [10.054, 2.72, 11.344], [7.292, 1.156, 8.292], [1.058, 5.251, 13.668], [5.41, 6.345, 6.156], [3.844, 7.122, 10.028], [6.736, 7.254, 5.847], [0.777, 8.698, 10.582], [0.376, 8.959, 7.897], [8.032, 5.595, 8.147], [9.531, 3.603, 8.708], [0.558, 3.048, 8.73], [3.46, 4.846, 8.728], [6.916, 9.828, 6.445], [5.476, 2.949, 13.054], [8.784, 1.926, 10.669], [0.179, 8.973, 6.299], [4.008, 6.889, 5.462], [3.392, 2.081, 8.75], [5.607, 4.732, 5.832], [0.323, 6.686, 13.785], [7.649, 8.38, 6.638], [3.836, 6.4, 8.606], [9.908, 4.815, 6.327], [5.872, 1.86, 6.183], [0.691, 9.17, 12.147], [5.21, 6.528, 7.755], [1.116, 7.98, 13.186], [1.881, 1.304, 12.829], [7.77, 8.082, 8.248], [5.132, 7.484, 10.946], [8.737, 6.304, 10.437], [9.162, 8.438, 6.0], [3.307, 0.58, 8.128], [7.712, 6.757, 9.226], [9.868, 0.047, 9.448], [2.263, 5.853, 15.956], [0.934, 4.253, 6.221], [10.016, 1.24, 17.588], [4.21, 3.451, 9.014], [8.377, 0.71, 9.58], [5.397, 1.113, 11.175], [0.777, 9.653, 9.276], [6.248, 10.252, 11.438], [0.987, 2.714, 5.6], [4.619, 3.505, 10.586], [1.383, 4.032, 7.751], [1.86, 5.415, 5.588], [4.829, 0.07, 7.876], [0.81, 2.975, 10.305], [0.435, 2.054, 12.55], [2.594, 0.757, 6.673], [7.766, 3.491, 6.668], [1.907, 1.267, 14.445], [0.278, 0.039, 5.792], [2.464, 6.873, 6.059], [5.227, 9.084, 11.051], [0.528, 1.597, 7.981], [8.708, 5.614, 11.9], [1.073, 1.298, 6.452], [1.344, 9.891, 16.086], [9.615, 6.513, 19.628], [3.432, 4.792, 19.181], [2.196, 8.349, 22.851], [0.726, 8.352, 21.457], [7.373, 7.556, 14.365], [8.697, 8.36, 21.25], [2.198, 1.347, 22.85], [0.652, 6.54, 17.171], [1.791, 7.946, 18.191], [4.248, 6.654, 19.554], [1.05, 10.1, 23.271], [9.723, 3.136, 19.521], [2.197, 4.845, 22.848], [10.114, 3.098, 21.735], [1.707, 5.137, 18.319], [7.451, 4.851, 22.835], [3.495, 6.598, 23.22], [4.86, 6.6, 21.745], [3.339, 1.407, 19.138], [3.494, 10.098, 23.226], [0.71, 3.31, 15.932], [9.897, 8.406, 17.507], [5.318, 5.835, 14.954], [8.697, 1.35, 21.253], [6.834, 9.735, 16.253], [0.729, 4.848, 21.452], [4.858, 10.099, 21.747], [0.692, 3.286, 17.971], [4.771, 10.142, 19.617], [4.607, 1.479, 17.484], [2.23, 10.155, 19.406], [3.443, 8.353, 21.265], [4.429, 4.689, 17.423], [7.471, 7.539, 17.741], [7.124, 1.679, 18.039], [4.477, 0.995, 14.796], [5.972, 8.351, 21.451], [4.861, 3.098, 21.744], [8.696, 1.186, 19.134], [4.752, 3.123, 19.548], [5.975, 1.348, 21.458], [8.682, 1.677, 13.991], [10.116, 6.6, 21.733], [3.497, 8.518, 19.067], [8.748, 6.603, 23.203], [6.304, 10.097, 23.269], [7.45, 8.351, 22.836], [8.7, 4.852, 21.25], [8.617, 8.249, 19.088], [1.05, 3.1, 23.271], [8.746, 10.102, 23.213], [3.446, 1.346, 21.264], [2.163, 3.029, 19.409], [8.18, 8.317, 15.895], [3.415, 3.787, 14.984], [7.452, 1.348, 22.84], [10.112, 10.102, 21.738], [3.495, 3.095, 23.22], [0.817, 9.902, 17.982], [5.986, -0.104, 17.795], [5.975, 4.851, 21.45], [6.305, 3.103, 23.266], [1.053, 6.597, 23.266], [2.055, 1.389, 17.494], [8.745, 3.101, 23.206], [6.006, 3.348, 17.713], [3.446, 4.846, 21.264], [3.172, 0.358, 16.05], [0.728, 1.351, 21.456], [6.306, 6.601, 23.264], [9.944, 10.058, 19.608], [7.325, 4.41, 18.604], [4.092, 9.384, 17.259], [10.284, 6.919, 15.335], [6.187, 6.526, 13.655], [7.485, 9.996, 19.145], [10.41, 1.159, 15.334], [9.168, 9.841, 15.037], [7.322, 5.33, 12.744], [6.196, 3.181, 15.643], [9.882, 4.928, 17.636], [1.73, 4.372, 14.974], [4.75, 2.675, 14.678], [9.786, 9.862, 12.457], [7.471, 3.371, 13.828], [9.55, 6.599, 12.809], [8.5, -0.073, 13.492], [3.986, 5.315, 15.82], [3.13, 2.14, 12.252], [8.901, 4.87, 19.198], [1.87, 10.316, 12.238]]}, "notes_on_the_results": {"known_limit": "Where our DFT code holds a lanthanide's 4f shell in the core, it uses pslibrary's PAW files with an added f projector. That projector was set by agreement with VASP, so a repeat in VASP isn't wholly independent. "}, "run_times": ["melt and quench of 2 cells with the learned potential PET-MAD, 64 runs (164 atoms): 3,241 to 6,886 s each on 4 vCPUs (AMD EPYC, Intel Xeon).", "r²SCAN relaxation in our DFT code, 128 runs (164 atoms): 120 to 968 s each on 16 vCPUs (AMD EPYC, Intel Xeon).", "HSE06 single point in our DFT code, 4 runs (164 atoms): 566 to 756 s each on 16 vCPUs (AMD EPYC, Intel Xeon)."]}